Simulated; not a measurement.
{"formula": "TbMnB4", "space_group": "Pbam", "property": "magnetic ground state among collinear orders", "method": {"name": "r²SCAN", "program": "our DFT code", "known_error": "On metals of V to Ni other than oxides and halides in our tests, it told rightly whether a magnet has a net moment or is an antiferromagnet in 82 of 96, made strong magnets' net moments 14% too large on average, and gave moments to 13 of 22 that have no magnetic order. Its competing phases and elements may have used one too. Put on one zero, their energies agreed within 0.13 meV per atom in nine of ten, but about one magnetic run in fifty ended in another state."}, "notes": ["The moments are spins alone, and a site's is that within a sphere whose radius is about 0.4 of its atom's shortest bond.", "A label such as B2 counts that element's sites, in the structure's order.", "Tb is calculated as trivalent, with its 4f electrons held in the core, so their moment and levels are left out. Its PAW file is pslibrary's, regenerated with an added f projector that was set by agreement with VASP.", "r²SCAN can give a metal moments that are too large, or that the real one lacks, and can choose the wrong order."], "caution": "Some of these results are doubtful; see the notes after them.", "structure": {"cell": {"a": 5.952, "b": 11.537, "c": 3.418}, "sites": [["Tb", "4g", 0.1267, 0.1508, 0], ["Mn", "4g", 0.1326, 0.4139, 0], ["B", "4h", 0.0235, 0.6906, 0.5], ["B", "4h", 0.1121, 0.5465, 0.5], ["B", "4h", 0.1378, 0.9676, 0.5], ["B", "4h", 0.2163, 0.8151, 0.5]], "relaxed_in": "r²SCAN", "starting_structure": "a calculated one from the Materials Project"}, "values": {"magnetic_order_without_4f_moments": "antiferromagnetic", "kind_of_order_is_decided_in_this_method": true, "net_moment_without_4f_moments_μB_per_formula_unit": 0.0, "site_moments_without_4f_moments_μB": {"Mn": [2.25, -2.25, 2.17, -2.17], "B2": [0.04, -0.04], "B4": [0.03, -0.03]}, "list_of_orders": [{"order": "the ground state's order (spins opposed in none of the Mn–Mn pairs at 2.52 Å, none at 3.41 Å, 2/3 at 4.81 Å, 2/3 at 5.89 Å, half at 5.93 Å and all at 5.95 Å)", "energy_meV_per_magnetic_atom": -17.1}, {"order": "spins opposed in none of the Mn–Mn pairs at 2.52 Å, none at 3.41 Å, 2/3 at 4.81 Å, 2/3 at 5.89 Å, all at 5.93 Å and none at 5.95 Å", "energy_meV_per_magnetic_atom": -15.9}, {"order": "parallel spins", "energy_meV_per_magnetic_atom": 0}, {"order": "spins opposed in none of the Mn–Mn pairs at 2.52 Å, all at 3.41 Å, none at 4.81 Å, all at 5.89 Å, none at 5.93 Å and none at 5.95 Å", "energy_meV_per_magnetic_atom": 18.3}, {"order": "spins opposed in all of the Mn–Mn pairs at 2.52 Å, none at 3.41 Å, all at 4.81 Å, all at 5.89 Å, none at 5.93 Å and none at 5.95 Å", "energy_meV_per_magnetic_atom": 126}]}, "ground_state": {"method": "r²SCAN", "program": "our DFT code", "energy_above_hull_meV_per_atom": 0}, "notes_on_the_results": {"notes": ["By their coarse meshes of k-points, the list's energies can be several meV off.", "Spins are parallel out to 4.26 Å, and opposed in 2/3 of the Mn–Mn pairs at 4.81 Å and in 2/3 at 5.90 Å. The spins form alternating (110) layers, 1.2 to 3.0 Å apart.", "This is the lowest state found from 19 collinear starts. The list's distances and energies, per Mn, are from rougher runs with fewer k-points, on the structure relaxed from parallel spins. With the two compared states relaxed and with the full k-points, this state lies 19.0 meV per Mn below parallel spins. The list leaves out further states, from +51 up."]}}